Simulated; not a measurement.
{"fragment": "HI", "formula": "HI", "covered_by": "CO*, 10 in the cell, or 9.9 a nm²", "face": "Rh(111)", "about": "Part of a network of reactions for the thermal atomic layer deposition of Rh on itself. The slab was cut from the crystal at rev-vdW-DF2's lattice (a = 3.811 Å), and is 6.6 Å thick, with its lowest 50% of atoms held. In rev-vdW-DF2's tests of this slab with Cl, CO and an adatom, a finer k-mesh than the energies' moved an energy of adsorption by up to 0.01 eV (0.6%), a wider cell (where the site was the same) by 0.04 eV (2.1%), and more held layers by 0.06 eV (3.0%), where the percentages are of those energies' mean size. The clean slab has no moment in rev-vdW-DF2, but r²SCAN+rVV10 has a magnetic state that is 3 meV an atom lower, which isn't used.", "method": "Plane-wave PAW DFT in our DFT code. rev-vdW-DF2 made the structures and vibrations, from starts that learned potentials proposed, and r²SCAN+rVV10, optB88-vdW and RPBE are single points on those structures. optB88-vdW is close kin to rev-vdW-DF2, so their agreement shows little. RPBE has no dispersion, so it binds large fragments too weakly, to the slab and to each other. A star marks what is adsorbed. Energies are electronic, with no zero-point energy unless they say so. PET-MAD ran with D3 dispersion. The slab is Rh64, with its lowest 32 atoms held, in a cell of 1.01 nm² by 22.5 Å, with a dipole correction. Its k-mesh is 2×2 shifted for structures and 3×3 shifted for energies, which are extrapolated from a Gaussian smearing of 0.2 eV. Each energy had a search for lower electronic states. rev-vdW-DF2's also tested for a magnet, and the other methods have spin only where it found one. In a bond or a structure the slab's atoms are marked (s) and the layer's (l), and z is from the slab's highest atom under the layer alone. Atoms count as bonded within 1.22 times the sum of their covalent radii plus 0.1 Å, and hollows of different stacking aren't told apart. Wavenumbers are with the slab held still, so by the reduced mass the stretch of a bond to one of its atoms is too low, by up to about half where that atom is much the lighter. The layer is held still too, so the stretch of a heavy atom's bond to one of its light atoms can be several times too low. The layer's copies are spectators, and whatever the equation names is added to them. Every structure has that same count, which stay whole on the slab but are arranged anew, and its energy is taken against the layer alone, as its own search arranged it, which needn't be the lowest way. What is added can squeeze the spectators into the rest of a small cell, which can cost more than on a wide face at this coverage. Only a metal atom that is added, bare or in a complex, may bond to spectators, and not if one of its ligands is their like. Any other bond to one counts as another species, and so as another step. Whether such a layer would form, or last at a process's temperature, isn't tested here.", "the_layer_alone_in_rev-vdW-DF2": {"copies_by_their_bonds": {"C to 3 Rh": 6, "C to 2 Rh": 2, "C to 1 Rh": 2}}, "known_errors": ["Against 9 binding energies of H, O and small molecules on Ru, Rh and Ir, derived from measurements, the mean absolute error was 0.33 eV (29% of the mean size) in rev-vdW-DF2, 0.49 (43%) in r²SCAN+rVV10, 0.33 (29%) in optB88-vdW and 0.29 (25%) in RPBE. In rev-vdW-DF2, all of them were too strong. RPBE's error is mostly that of NH₃ and two alkanes, which it binds too weakly or not at all. In rev-vdW-DF2, 7 differences between them of over 0.2 eV (0.61 on average) were 25% off, and 100% had the right sign. So rev-vdW-DF2 missed our pass mark (0.2 eV and 25%, with differences under 50% off and 85% right in sign). Trends between faces are barely tested. No measured case had a halogen, a precursor or a large ligand, or was on Mo or a compound.", "That check is of clean faces. Among spectators only two values were checked, water's binding among O on Ru and CO's barrier to burning among O on Rh (with 0.44 of a layer, against the measured 0.5), and the mean absolute error was 0.18 eV (20% of the mean size) in rev-vdW-DF2, 0.33 (37%) in r²SCAN+rVV10, 0.18 (21%) in optB88-vdW and 0.27 (30%) in RPBE. These are too few for a pass.", "A lower arrangement may exist. A fragment that is no step's reactant has seldom had such a start.", "Of 161 random states and tops on covered faces, a search twice as long from another seed found one lower by over 0.1 eV for 29 (18%), by 1.12 eV at most, and only a higher one for 25. It found one for 1 of the 2 that had none.", "In 14 random cases with no spin in the narrower cells, VASP's r²SCAN+rVV10 gave the saddles' heights over their two ends within 0.008 eV of this program's on average (1.0% of their mean size), and 0.04 eV at worst."], "search": "The learned potential PET-MAD relaxed 72 starts, and then 32 changes to the lowest. One more had DFT's state on the clean face, held while the spectators settled. Some were set aside, as it broke up (17 starts); it bonded to a spectator (16 starts). Another learned potential relaxed the lowest again. DFT relaxed 6 of the proposed structures.", "reaction": "HI(g) → HI*", "its_energy_eV": {"covered": {"rev-vdW-DF2": -0.56, "r²SCAN+rVV10": -0.75, "optB88-vdW": -0.44, "RPBE": 0.8, "range": "1.55 eV, 243% of their mean size (0.31 eV without RPBE)", "signs": "differ, but only by RPBE's"}, "clean": {"rev-vdW-DF2": -0.76, "r²SCAN+rVV10": -0.9, "optB88-vdW": -0.77, "RPBE": -0.15}}, "rise_from_the_clean_face_eV": {"rev-vdW-DF2": 0.2, "r²SCAN+rVV10": 0.14, "optB88-vdW": 0.33, "RPBE": 0.95, "range": "0.81 eV, 200% of their mean size (0.19 eV without RPBE)", "signs": "agree"}, "in_rev-vdW-DF2": {"bonded": "I to 1 Rh", "bonded_on_the_clean_face": "I to 1 Rh", "bonds_to_the_slab_Å": {"I1–Rh(s)": [2.71]}, "own_bonds_Å": {"I1–H2": 1.66}, "bader_charge_e": 0.37, "bader_charges_e": {"I1": 0.34, "H2": 0.03}, "work_function_eV": {"the_layer_alone": 7.07, "with_it": 6.69}, "wavenumbers_cm-1": "42 58 90 241 505 2011", "to_the_nearest_spectators_Å": ["H2–O(l) 2.20", "I1–O(l) 3.29", "I1–O(l) 3.54"], "structure_Å": "I1 0.00 0.00 2.45; H2 1.55 0.29 2.95; Rh(s) 0.46 -0.58 -0.15; O(l) 3.71 0.58 2.61; O(l) -3.29 0.16 2.46; O(l) 1.72 3.09 2.51"}, "doubts": ["Some of these results are doubtful; see the notes after them."], "notes_on_the_results": {"doubts": ["In rev-vdW-DF2 1 of 2 starts of HI* on the clean face didn't stay as they were. The lowest of those became H* + I*, 1.99 eV below the given state, which may be short-lived."]}, "run_times": ["a search for a fragment's layers with the learned potential PET-MAD (104 atoms): 1,546 s on 16 vCPUs (AMD EPYC).", "anneals by molecular dynamics, and relaxations with a learned potential, and not DFT (84 atoms): 80 s on one shared H100.", "relaxations with a learned potential, and not DFT, 2 runs (84 to 86 atoms): 2 s each on one shared H100.", "rev-vdW-DF2 relaxation of a slab in our DFT code, 11 runs (84 to 86 atoms): 51 to 385 s each on 16 vCPUs (AMD EPYC, Intel Xeon).", "rev-vdW-DF2 single point on a slab in our DFT code, with a search for lower electronic states, 4 runs (84 to 86 atoms): 41 to 377 s each on 16 vCPUs (AMD EPYC, Intel Xeon).", "a search for a fragment's poses with the learned potential PET-MAD (66 atoms): 242 s on 16 vCPUs (AMD EPYC).", "a search for a fragment's poses among spectators with the learned potential PET-MAD (86 atoms): 349 s on 16 vCPUs (Intel Xeon).", "a search for spectators' places around a held fragment with the learned potential PET-MAD (86 atoms): 91 s on 16 vCPUs (Intel Xeon).", "r²SCAN+rVV10 single point on a slab in our DFT code, with a search for lower electronic states, 2 runs (84 to 86 atoms): 127 to 322 s each on 16 vCPUs (AMD EPYC).", "optB88-vdW single point on a slab in our DFT code, with a search for lower electronic states, 2 runs (84 to 86 atoms): 64 to 82 s each on 16 vCPUs (AMD EPYC, Intel Xeon).", "RPBE single point on a slab in our DFT code, with a search for lower electronic states, 2 runs (84 to 86 atoms): 76 to 111 s each on 16 vCPUs (Intel Xeon).", "rev-vdW-DF2 force constants of an adsorbate by finite differences in our DFT code (86 atoms): 173 s on 16 vCPUs (AMD EPYC)."]}